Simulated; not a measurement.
{"material": "amorphous Si₂₁Sb₁₇Te₆₂", "family": "selector and phase-change alloys", "design": {"base": "Te", "second": "Si", "second_percent": 21, "third": "Sb", "third_percent": 17, "fourth": null, "fourth_percent": 0}, "nominal_atomic_percent": {"Sb": 17.0, "Si": 21.0, "Te": 62.0}, "method": "One cell of this glass, which learned potentials quenched from the melt and DFT then relaxed. One cell's values scatter about the glass's. The melts were cooled under a load, which was chosen to bring six trial glasses near their measured densities. So fast a quench leaves more disorder than a real glass has, and the composition may really crystallise or unmix. VASP then calculated the cells in r²SCAN+rVV10 at one k-point, without spin. A cell counts as relaxed if no force is over 0.15 eV/Å. A learned potential proposes how the ions follow a strain or a field, and directions in which it slides are pinned. That can leave one cell's modulus a fifth too high. The moduli are Voigt's averages, an upper bound. Neighbours are counted within 0.4 Å of the sum of their covalent radii but not across four-membered rings, and their means are over the atoms. The mean bond length averages each kind of bond's median. The formation energy is from the elements' crystals and molecules, whose runs had their own cutoff and k-meshes, with no correction. The electrons' responses are plain r²SCAN's. The spectrum is of independent electrons on a finer mesh, with the empty bands raised by HSE06's shift. Tauc's line is fitted where α is 100,000 to 400,000 per cm. The index is at 1550 nm, from that spectrum alone. The index leaves out the defects' absorption, below the Tauc gap or under 0.25 eV in r²SCAN. A nearly gapless cell's index can be a fifth from the others'.", "check_against_measurements": {"summary": "Against measurements on chalcogenide films and glasses, this method's mean error, and its root-mean-square error in a change, were: density 3% low and 4% (32 cases, and 1 with no value); Young's modulus 14% low and 20% (32 cases); index 7% high and 11% (18 cases); dielectric constant κ 4% high and 24% (8 cases, and 2 with no value); Tauc gap 22% low and 29% (27 cases). Over amorphous materials of all sorts, they were 1% high and 2% for 50 bond lengths, and 1% high and 13% for 53 coordination numbers. Between like materials the Tauc gap did no better than predicting no change. There were too few cases to judge dielectric constant κ. No formation energy or thermal conductivity was compared.", "properties": {"density": {"bar": "met", "least_change_taken_as_resolved": "10%"}, "Young's modulus": {"bar": "missed, with an error in a change of 20%, against a bar of 13% and 44% for predicting no change", "least_change_taken_as_resolved": "22%"}, "refractive index": {"bar": "missed, with an error in a change of 11%, against a bar of 3.5% and 22% for predicting no change", "least_change_taken_as_resolved": "13%"}, "mean bond length": {"bar": "missed, with an error in a change of 2.7% among films, against a bar of 2% and 22% for predicting no change", "least_change_taken_as_resolved": "4%"}, "mean coordination number": {"bar": "missed, with an error in a change of 13% (15% among films), against a bar of 10% and 69% for predicting no change", "least_change_taken_as_resolved": "17%"}}, "failed": {"Tauc gap, between like materials": "an error in a change of 29%, against a bar of 9% and 24% for predicting no change"}}, "atoms_in_the_cell": {"Sb": 18, "Si": 22, "Te": 65}, "density_g_per_cm3": 4.985, "youngs_modulus_gpa": 18.488, "mean_coordination": 2.61, "mean_bond_length_angstrom": 2.663, "formation_energy_ev_per_atom": 0.023, "static_dielectric_constant": 17.661, "refractive_index": 3.597, "tauc_gap_ev": 1.002, "bulk_modulus_gpa": 15.406, "shear_modulus_gpa": 7.111, "electronic_dielectric_constant": 11.368, "hse06_gap_between_levels_at_gamma_ev": 0.963, "failures": [], "structure_from_the_learned_potential": {"cubic_cell_side_angstrom": 15.445, "positions_angstrom": {"Sb": [[9.172, 6.235, 10.312], [1.435, 10.985, 13.695], [0.558, 13.831, 5.116], [1.427, 1.035, 9.139], [5.519, 14.028, 7.225], [10.503, 1.289, 12.908], [1.9, 11.011, 2.402], [7.233, 10.025, 4.515], [9.313, 2.363, 10.497], [3.754, 7.978, 15.365], [8.295, 8.77, 7.466], [14.297, 1.414, 10.527], [7.598, 12.495, 10.611], [5.989, 5.658, 7.474], [11.553, 13.776, 4.327], [13.728, 10.006, 5.386], [10.952, 11.801, 7.57], [1.58, 4.399, 5.365]], "Si": [[11.198, 0.231, 2.525], [4.082, 14.741, 3.955], [9.246, 6.939, 0.811], [10.641, 13.466, 15.002], [10.85, 12.364, 12.871], [13.563, 1.914, 5.075], [6.29, 2.098, 5.18], [8.571, 10.806, 15.345], [5.551, 13.104, 4.797], [1.269, 4.235, 0.807], [12.626, 15.437, 5.988], [3.183, 8.559, 9.035], [14.313, 7.651, 6.503], [7.628, 8.662, 0.345], [7.425, 5.517, 3.548], [2.843, 1.364, 12.993], [0.695, 7.032, 7.835], [8.58, 14.535, 15.422], [0.555, 1.739, 13.49], [15.082, 7.265, 2.614], [12.561, 9.05, 9.544], [3.932, 13.723, 11.274]], "Te": [[11.424, 4.142, 10.277], [0.551, 4.56, 8.231], [11.659, 3.393, 14.446], [4.499, 7.165, 10.654], [11.482, 7.52, 15.32], [14.275, 14.316, 7.493], [3.225, 0.0, 6.238], [0.369, 1.866, 0.548], [1.642, 8.152, 13.506], [10.919, 1.361, 7.255], [14.431, 5.799, 4.68], [10.629, 11.538, 1.201], [10.187, 13.764, 10.848], [4.352, 2.693, 14.529], [4.643, 3.213, 6.781], [7.839, 12.689, 3.859], [6.181, 5.074, 1.401], [5.236, 1.323, 3.004], [13.742, 10.949, 8.473], [3.714, 10.87, 15.378], [13.246, 8.93, 2.724], [13.108, 3.183, 7.262], [2.669, 4.866, 14.193], [1.03, 11.015, 5.453], [8.579, 4.618, 0.079], [2.874, 4.543, 2.655], [2.883, 7.641, 6.698], [12.074, 2.549, 3.123], [14.057, 13.584, 3.094], [5.726, 6.769, 4.912], [7.899, 12.075, 7.772], [13.275, 11.608, 12.508], [12.345, 15.199, 0.261], [1.991, 8.077, 2.787], [6.847, 12.703, 15.309], [7.384, 4.316, 11.233], [0.856, 8.343, 9.986], [6.067, 14.901, 10.545], [8.716, 0.399, 2.161], [7.882, 0.872, 13.787], [1.948, 13.772, 9.716], [7.557, 0.389, 6.524], [15.234, 11.367, 0.489], [15.144, 3.618, 12.071], [14.61, 5.656, 0.731], [12.57, 6.889, 8.23], [2.277, 14.135, 2.355], [14.711, 15.145, 12.743], [8.354, 3.442, 4.627], [4.366, 11.22, 11.482], [4.208, 10.823, 8.671], [9.542, 6.904, 3.331], [5.937, 9.083, 2.149], [9.332, 10.354, 12.984], [0.547, 1.911, 4.421], [6.965, 8.362, 10.209], [4.492, 10.803, 5.079], [3.463, 2.178, 10.71], [11.404, 5.787, 13.002], [6.241, 8.098, 13.769], [10.127, 9.865, 9.58], [13.028, 8.861, 12.043], [3.428, 14.418, 13.66], [10.516, 9.828, 5.608], [8.909, 5.842, 7.427]]}}, "structure_relaxed_by_dft": {"cubic_cell_side_angstrom": 15.465, "positions_angstrom": {"Sb": [[8.963, 6.254, 10.305], [1.432, 11.144, 13.81], [0.563, 13.58, 6.139], [1.424, 1.071, 8.945], [5.428, 14.099, 7.037], [10.49, 1.359, 12.961], [1.748, 11.584, 2.401], [7.072, 10.077, 4.519], [9.198, 2.311, 10.548], [3.505, 8.006, 0.142], [8.256, 8.907, 7.314], [14.311, 1.387, 10.392], [7.617, 12.641, 10.727], [5.923, 5.592, 7.523], [12.017, 13.634, 4.159], [13.752, 9.956, 5.52], [10.915, 11.765, 7.906], [1.661, 4.488, 5.277]], "Si": [[11.521, 0.071, 2.434], [4.303, 14.859, 3.59], [9.264, 6.853, 0.793], [10.79, 13.398, 15.007], [10.935, 12.319, 12.874], [13.677, 1.864, 5.124], [6.462, 2.096, 5.09], [8.643, 10.716, 15.401], [5.65, 13.215, 4.601], [1.266, 4.285, 0.769], [12.57, 15.437, 5.945], [3.062, 8.393, 9.283], [14.303, 7.573, 6.544], [7.656, 8.583, 0.36], [7.378, 5.58, 3.546], [2.873, 1.487, 12.906], [0.639, 6.922, 7.885], [8.73, 14.461, 0.003], [0.582, 1.805, 13.399], [15.139, 7.382, 2.643], [12.463, 8.807, 9.631], [4.0, 13.906, 11.107]], "Te": [[11.306, 4.11, 10.28], [0.491, 4.421, 8.12], [11.547, 3.557, 14.46], [4.435, 7.07, 10.882], [11.525, 7.436, 15.365], [13.757, 14.194, 7.794], [3.328, 0.131, 5.839], [0.307, 1.946, 0.428], [1.333, 8.317, 13.787], [10.803, 1.361, 7.109], [14.489, 5.82, 4.633], [10.743, 11.451, 1.156], [10.321, 13.77, 10.846], [4.407, 2.849, 14.38], [4.743, 3.097, 6.722], [8.005, 12.649, 3.88], [6.176, 5.205, 1.367], [5.54, 1.443, 2.806], [13.671, 10.715, 8.619], [3.606, 10.932, 0.232], [13.27, 9.007, 2.764], [13.087, 3.137, 7.27], [2.612, 4.948, 14.146], [0.975, 10.809, 6.048], [8.63, 4.477, 0.194], [2.891, 4.605, 2.604], [2.878, 7.605, 6.873], [12.262, 2.415, 3.081], [14.774, 13.93, 3.566], [5.634, 6.74, 4.959], [7.785, 12.025, 7.883], [13.327, 11.489, 12.458], [12.618, 15.032, 0.182], [1.904, 8.414, 2.925], [6.951, 12.651, 15.402], [7.209, 4.257, 11.157], [0.745, 7.964, 10.175], [6.134, 15.082, 10.372], [9.025, 0.263, 2.211], [7.9, 0.748, 13.864], [1.987, 13.822, 9.547], [7.625, 0.364, 6.512], [15.179, 11.858, 0.434], [15.06, 3.616, 11.964], [14.646, 5.722, 0.772], [12.519, 6.731, 8.196], [2.645, 14.406, 1.803], [14.914, 15.146, 12.605], [8.464, 3.532, 4.536], [4.524, 11.412, 11.429], [3.911, 10.705, 8.791], [9.492, 7.004, 3.331], [5.957, 9.04, 2.163], [9.354, 10.346, 13.003], [0.634, 1.978, 4.424], [6.815, 8.316, 10.235], [4.374, 11.015, 4.82], [3.437, 2.226, 10.561], [11.28, 5.87, 12.906], [6.053, 8.291, 13.919], [10.021, 9.645, 9.644], [12.952, 8.722, 12.154], [3.525, 14.57, 13.496], [10.482, 9.895, 5.73], [8.793, 5.763, 7.44]]}}, "run_times": ["melt and quench on a learned NEP in LAMMPS, and an anneal on PET-MAD-S 1.6, 6 runs (98 to 105 atoms): 900 to 1,447 s each on 4 vCPUs (AMD EPYC).", "r²SCAN+rVV10 relaxation in VASP, 6 runs (98 to 105 atoms): 490 to 1,465 s each on 16 vCPUs (AMD EPYC, Intel Xeon).", "r²SCAN response to a field in VASP, 4 runs (98 to 105 atoms): 916 to 3,485 s each on 16 vCPUs (AMD EPYC, Intel Xeon).", "r²SCAN+rVV10 force constants in VASP, 4 runs (98 to 105 atoms): 399 to 815 s each on 16 vCPUs (AMD EPYC).", "r²SCAN+rVV10 elastic constants in VASP, 6 runs (98 to 105 atoms): 664 to 1,486 s each on 16 vCPUs (AMD EPYC, Intel Xeon).", "HSE06 levels in VASP, 4 runs (98 to 105 atoms): 164 to 279 s each on 16 vCPUs (AMD EPYC, Intel Xeon).", "r²SCAN optical spectrum in VASP, 4 runs (98 to 105 atoms): 438 to 724 s each on 16 vCPUs (AMD EPYC, Intel Xeon)."]}